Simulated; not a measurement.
{"material": "amorphous SiO₂/largely crystalline HfO₂ with an oxide layer of Nb, at 10.9×10¹⁴ cations/cm²", "family": "thinner and thicker dipole layers between amorphous silica and largely crystalline hafnia", "design": {"dopant": "Nb", "codopant": null, "share": 50, "cations": 12}, "added_cations_1e14_per_cm2": {"Nb": 10.88}, "method": "Learned potentials made this structure. NEP89 quenched the two films, and PET-MAD relaxed them, and then, with every mass set to 25 u, melted the middle of the stack at 5000 K, held it at 3200 K for 4.5 ps, cooled it to 1400 K in 9 ps and then to 100 K, and relaxed it. r²SCAN at 500 eV (PAW, Γ point, dipole correction) then relaxed it for up to 12 steps, towards 0.12 eV/Å. Atoms tagged 0 stayed where the potentials put them, and those tagged 2 moved as one body. The undoped stacks' and crystalline oxides' values were calculated beforehand in the DFT code, with the same PAW files. A threshold shift is the vacuum step of a blank, which is the same stack with a layer of HfO₂, less this stack's. The blank's layer has as many cations as this one. What HSE06 adds to the blank is taken from a blank with eight. No cell was tested for whether bonds still join the silica to the hafnia.", "check_against_measurements": "At this dose the method failed its check. With La, Al and Y, mean shifts from the blank were 0.37 V off, where predicting no shift gives 0.29, though the three came out in the measured order. From the stack with no layer, which wasn't the check's zero, they were 0.20 V off. The measured values were interpolated or scaled from other doses, and the other elements and quantities are unchecked at this one. No measured shift was compared for Nb.", "limits": "There is no silicon channel, gate metal or fixed charge, and the layer was put at the interface by hand. The potentials have no explicit long-range electrostatics. PET-MAD's energies favour large dipoles more than r²SCAN's do, so it probably exaggerates differences between layers. The slab's free faces can set its gap. The melt's height is fixed by an assumed volume for each oxide, which the added thickness mostly repeats.", "note": "This is one small glass. Its step scatters from glass to glass by 0.6 to 1.2 V, depending on the layer, so only the mean of many is a prediction. A state's shares are as the DFT code divides it among the atoms, and another division would give other shares.", "zero_of_the_shifts": "The blank only adds HfO₂ to HfO₂, which should shift nothing, yet its vacuum step lies 0.41 ± 0.05 V from that of the stack with no layer, for an unknown cause. So the zero of these shifts is unsure by about that much, and those from the blank were mostly more negative than the measured ones.", "threshold_shift_of_all_cells_V": {"mean": -0.447, "standard_error": 0.063, "cells": 127, "mean_from_the_stack_with_no_layer": -0.03}, "r2SCAN": {"vacuum_step_hafnia_less_silica_eV": -1.441, "slab_gap_eV": 2.959, "highest_filled_state_shares": {"Si": 0.0, "O": 0.96, "Hf": 0.01, "Nb": 0.03}, "lowest_empty_state_shares": {"Si": 0.0, "O": 0.34, "Hf": 0.04, "Nb": 0.62}, "threshold_shift_V": -0.222, "largest_force_left_eV_per_angstrom": 0.072, "dopants": {"Nb": {"effective_coordination_number": 5.34, "oxygen_bond_angstrom": 1.949, "share_of_its_oxygens_on_Si": 0.05, "share_of_its_oxygens_on_Hf": 0.61}}, "Si_O_Si_bridges": 47, "oxygens_on_one_Si": 2, "O_O_bonds": 0}, "structure_from_the_learned_potentials": {"cell_angstrom": [10.5, 10.5, 32.0], "elements": "Si O O Si O O O O O O O O O O Si O O O O Si O Si O Si O O O Si O O Si O Si Si O O O O O Si O O Si Si Si Si Si O O O O O O Si Si O O O Si Si Si Si O O O O O O Si Si O O O O O Hf O O Hf Hf O O O Hf Hf O Hf O Hf O O Hf O O O O O O O O O O Hf Hf O Hf O Hf Hf Hf O O Hf O O O O O O O O Hf O O O O O O Hf O O Hf O Hf Hf O Hf O Hf Hf Hf O O O O Nb O O Nb Nb Nb O O O O O O Nb Nb O O O O Nb O O O O O O O O O O O Nb Nb Nb O Nb O O O O Nb O", "tags": "011000001100101101111111010100100110011011101011111001101100001100000110122221121212221222111222221221211121111121112211121121211222111122212122111111111111111111111111111111111111111111", "positions_angstrom": [[5.218, 5.362, 8.262], [7.029, 2.367, 19.19], [8.053, 3.933, 9.554], [4.324, 3.213, 6.373], [1.137, 1.319, 6.188], [6.629, 0.207, 6.391], [0.399, 10.289, 8.343], [4.559, 6.758, 7.703], [2.556, 4.415, 10.146], [3.223, 0.033, 13.574], [2.836, 3.386, 5.731], [2.194, 7.564, 6.918], [0.888, 8.094, 10.104], [7.838, 1.337, 8.508], [1.544, 3.236, 9.639], [9.529, 6.142, 10.343], [4.456, 1.588, 6.501], [9.19, 9.394, 10.151], [6.216, 6.76, 11.973], [9.017, 1.705, 12.269], [5.422, 5.39, 9.854], [4.531, 9.702, 9.673], [3.907, 0.025, 10.914], [6.196, 2.52, 12.1], [0.028, 6.51, 5.77], [9.486, 0.167, 12.588], [10.154, 7.907, 7.924], [0.161, 7.05, 11.131], [5.563, 3.87, 5.496], [4.366, 4.037, 7.795], [1.195, 2.58, 12.446], [4.326, 9.26, 6.55], [7.028, 4.199, 6.198], [9.388, 4.844, 9.367], [9.967, 8.006, 12.246], [3.38, 8.829, 8.915], [7.637, 2.713, 6.407], [5.678, 8.691, 10.239], [5.099, 1.516, 12.708], [1.472, 2.885, 6.467], [3.857, 5.76, 11.962], [7.57, 8.99, 12.122], [6.15, 8.363, 11.766], [0.607, 7.782, 6.6], [2.457, 5.06, 11.65], [0.201, 0.11, 6.721], [9.088, 9.298, 11.793], [5.862, 4.104, 12.205], [10.1, 2.85, 12.6], [7.585, 2.157, 12.884], [5.176, 9.192, 12.749], [1.792, 2.91, 8.059], [9.182, 0.542, 6.41], [5.372, 5.473, 11.474], [7.784, 2.334, 9.749], [9.522, 5.233, 7.82], [6.361, 2.204, 10.511], [1.556, 2.128, 10.876], [10.381, 8.952, 9.156], [7.81, 1.194, 6.906], [5.103, 0.162, 6.943], [3.623, 8.076, 7.489], [0.072, 3.846, 9.742], [8.924, 1.698, 10.668], [5.194, 0.178, 8.55], [0.514, 9.245, 5.886], [6.644, 5.122, 7.493], [0.252, 3.848, 5.994], [9.777, 5.136, 6.232], [4.362, 0.072, 12.486], [2.111, 3.885, 12.707], [8.309, 4.967, 5.511], [3.724, 9.902, 22.869], [5.411, 8.489, 24.679], [5.412, 5.77, 24.494], [1.914, 7.024, 26.076], [1.913, 5.77, 24.494], [1.891, 4.576, 20.95], [8.824, 5.952, 22.36], [5.409, 1.769, 26.068], [9.077, 9.963, 20.815], [3.659, 0.476, 26.432], [2.959, 9.422, 15.784], [7.16, 9.606, 24.965], [0.161, 4.361, 24.982], [1.908, 3.244, 24.686], [3.533, 8.733, 20.983], [7.157, 2.916, 26.502], [8.908, 1.769, 26.07], [8.91, 3.247, 24.689], [9.151, 4.485, 20.94], [2.259, 3.356, 17.58], [0.2, 1.845, 22.529], [7.16, 8.17, 26.498], [1.904, 0.52, 24.481], [8.915, 5.775, 24.5], [8.907, 0.522, 24.481], [1.913, 8.491, 24.678], [7.167, 7.199, 22.66], [0.158, 2.915, 26.503], [5.409, 0.518, 24.48], [8.995, 7.442, 20.843], [3.66, 4.359, 24.975], [2.08, 0.796, 22.43], [0.196, 4.608, 22.855], [5.413, 6.116, 22.139], [3.662, 8.172, 26.497], [1.853, 5.975, 22.421], [5.16, 1.333, 19.046], [0.295, 3.277, 21.016], [7.156, 9.906, 22.814], [2.077, 2.152, 20.903], [5.411, 7.022, 26.077], [0.536, 3.055, 18.824], [4.307, 0.186, 20.642], [0.638, 0.149, 16.197], [7.157, 0.474, 26.437], [3.664, 5.727, 26.449], [4.485, 5.108, 20.389], [10.474, 9.774, 22.847], [7.289, 1.998, 22.501], [3.662, 9.607, 24.961], [5.375, 2.599, 21.013], [6.78, 0.17, 18.048], [7.162, 5.727, 26.455], [4.307, 6.851, 17.325], [8.912, 8.493, 24.687], [3.721, 2.019, 22.708], [8.936, 0.798, 22.453], [5.411, 3.243, 24.683], [0.169, 5.728, 26.458], [1.907, 1.769, 26.069], [1.43, 7.822, 17.042], [5.436, 0.843, 22.315], [7.268, 8.598, 21.152], [1.562, 7.229, 20.725], [0.162, 9.609, 24.963], [0.156, 0.474, 26.438], [8.914, 7.026, 26.083], [7.373, 3.423, 20.98], [7.16, 4.361, 24.98], [7.085, 4.622, 22.763], [3.658, 2.916, 26.498], [0.166, 8.172, 26.496], [9.035, 1.995, 20.615], [7.866, 6.255, 18.78], [0.474, 8.849, 19.17], [9.268, 8.556, 16.043], [0.132, 8.618, 21.239], [2.2, 0.606, 15.094], [1.303, 6.936, 18.755], [9.001, 1.581, 17.749], [1.737, 9.786, 21.133], [3.922, 4.243, 16.858], [5.568, 2.027, 16.902], [8.949, 9.713, 18.18], [1.275, 6.134, 11.798], [9.666, 3.369, 17.267], [7.462, 8.861, 17.022], [3.142, 8.198, 19.052], [8.712, 4.534, 18.245], [10.041, 6.493, 18.624], [6.715, 0.183, 20.496], [4.485, 5.296, 18.237], [5.403, 7.929, 20.984], [3.55, 7.149, 22.387], [7.512, 10.471, 15.649], [7.685, 6.957, 17.004], [7.203, 8.13, 19.044], [2.277, 5.335, 18.459], [4.084, 10.444, 18.056], [1.368, 1.602, 13.713], [2.774, 1.876, 16.23], [0.129, 7.194, 22.643], [7.045, 5.672, 20.515], [0.05, 9.172, 17.166], [3.563, 3.41, 21.173], [8.235, 0.657, 19.347], [5.657, 8.806, 16.539], [7.256, 1.569, 16.521], [3.721, 2.882, 19.089], [6.321, 5.193, 18.183], [8.323, 3.039, 15.881], [0.698, 3.856, 16.355], [3.887, 8.804, 17.256], [3.724, 4.627, 22.775]]}, "structure_after_r2SCAN": {"cell_angstrom": [10.5, 10.5, 32.0], "elements": "Si O O Si O O O O O O O O O O Si O O O O Si O Si O Si O O O Si O O Si O Si Si O O O O O Si O O Si Si Si Si Si O O O O O O Si Si O O O Si Si Si Si O O O O O O Si Si O O O O O Hf O O Hf Hf O O O Hf Hf O Hf O Hf O O Hf O O O O O O O O O O Hf Hf O Hf O Hf Hf Hf O O Hf O O O O O O O O Hf O O O O O O Hf O O Hf O Hf Hf O Hf O Hf Hf Hf O O O O Nb O O Nb Nb Nb O O O O O O Nb Nb O O O O Nb O O O O O O O O O O O Nb Nb Nb O Nb O O O O Nb O", "tags": "011000001100101101111111010100100110011011101011111001101100001100000110122221121212221222111222221221211121111121112211121121211222111122212122111111111111111111111111111111111111111111", "positions_angstrom": [[5.218, 5.362, 8.262], [7.107, 2.024, 19.006], [8.045, 3.92, 9.565], [4.324, 3.213, 6.373], [1.137, 1.319, 6.188], [6.629, 0.207, 6.391], [0.399, 10.289, 8.343], [4.559, 6.758, 7.703], [2.549, 4.408, 10.148], [3.126, -0.187, 13.422], [2.836, 3.386, 5.731], [2.194, 7.564, 6.918], [0.892, 8.094, 10.099], [7.838, 1.337, 8.508], [1.54, 3.225, 9.642], [9.532, 6.134, 10.337], [4.456, 1.588, 6.501], [9.192, 9.389, 10.154], [6.238, 6.71, 11.956], [9.023, 1.676, 12.281], [5.42, 5.361, 9.855], [4.553, 9.679, 9.653], [3.935, 0.009, 10.882], [6.172, 2.457, 12.112], [0.028, 6.51, 5.77], [9.488, 0.137, 12.596], [10.154, 7.907, 7.924], [0.168, 7.041, 11.117], [5.563, 3.87, 5.496], [4.366, 4.037, 7.795], [1.222, 2.561, 12.463], [4.326, 9.26, 6.55], [7.028, 4.199, 6.198], [9.385, 4.83, 9.364], [9.983, 7.992, 12.244], [3.38, 8.829, 8.915], [7.637, 2.713, 6.407], [5.695, 8.657, 10.217], [5.073, 1.443, 12.735], [1.472, 2.885, 6.467], [3.864, 5.744, 11.96], [7.578, 8.95, 12.106], [6.168, 8.312, 11.74], [0.607, 7.782, 6.6], [2.457, 5.055, 11.648], [0.201, 0.11, 6.721], [9.094, 9.273, 11.792], [5.832, 4.044, 12.198], [10.122, 2.786, 12.664], [7.572, 2.102, 12.887], [5.196, 9.137, 12.726], [1.792, 2.91, 8.059], [9.182, 0.542, 6.41], [5.372, 5.43, 11.474], [7.782, 2.319, 9.761], [9.522, 5.233, 7.82], [6.362, 2.144, 10.528], [1.561, 2.121, 10.887], [10.381, 8.952, 9.156], [7.81, 1.194, 6.906], [5.103, 0.162, 6.943], [3.623, 8.076, 7.489], [0.066, 3.83, 9.747], [8.933, 1.702, 10.683], [5.194, 0.178, 8.55], [0.514, 9.245, 5.886], [6.644, 5.122, 7.493], [0.252, 3.848, 5.994], [9.777, 5.136, 6.232], [4.354, -0.006, 12.45], [2.1, 3.894, 12.713], [8.309, 4.967, 5.511], [3.81, 9.578, 22.689], [5.483, 8.156, 24.502], [5.485, 5.437, 24.318], [1.987, 6.691, 25.899], [1.986, 5.438, 24.318], [1.976, 4.245, 20.781], [8.904, 5.635, 22.189], [5.481, 1.436, 25.891], [9.154, 9.645, 20.618], [3.732, 0.143, 26.256], [3.006, 9.179, 15.661], [7.232, 9.273, 24.788], [0.234, 4.028, 24.805], [1.981, 2.911, 24.509], [3.614, 8.41, 20.822], [7.23, 2.583, 26.325], [8.98, 1.436, 25.894], [8.983, 2.914, 24.512], [9.219, 4.154, 20.78], [2.311, 3.06, 17.423], [0.284, 1.508, 22.333], [7.232, 7.837, 26.321], [1.977, 0.187, 24.304], [8.987, 5.442, 24.324], [8.98, 0.189, 24.305], [1.985, 8.158, 24.501], [7.246, 6.877, 22.499], [0.231, 2.582, 26.327], [5.482, 0.185, 24.304], [9.09, 7.139, 20.719], [3.733, 4.026, 24.798], [2.166, 0.476, 22.253], [0.276, 4.274, 22.674], [5.501, 5.799, 21.973], [3.735, 7.839, 26.32], [1.929, 5.642, 22.252], [5.233, 1.022, 18.872], [0.374, 2.948, 20.835], [7.235, 9.578, 22.626], [2.174, 1.817, 20.712], [5.484, 6.689, 25.9], [0.61, 2.732, 18.657], [4.38, -0.133, 20.471], [0.566, -0.231, 15.923], [7.23, 0.141, 26.26], [3.737, 5.394, 26.272], [4.598, 4.754, 20.257], [10.53, 9.441, 22.668], [7.37, 1.677, 22.32], [3.734, 9.274, 24.784], [5.452, 2.241, 20.83], [6.852, -0.161, 17.868], [7.234, 5.394, 26.278], [4.482, 6.545, 17.351], [8.984, 8.16, 24.51], [3.806, 1.698, 22.547], [9.011, 0.466, 22.275], [5.484, 2.91, 24.506], [0.241, 5.395, 26.281], [1.98, 1.436, 25.892], [1.547, 7.491, 16.871], [5.526, 0.507, 22.142], [7.343, 8.256, 20.968], [1.636, 6.895, 20.562], [0.235, 9.276, 24.786], [0.229, 0.141, 26.261], [8.986, 6.693, 25.906], [7.446, 3.09, 20.795], [7.233, 4.028, 24.803], [7.144, 4.301, 22.565], [3.731, 2.583, 26.321], [0.238, 7.839, 26.32], [9.105, 1.664, 20.43], [7.909, 5.886, 18.559], [0.531, 8.508, 19.008], [9.322, 8.088, 15.906], [0.212, 8.286, 21.068], [2.169, 0.342, 14.984], [1.381, 6.614, 18.59], [9.075, 1.271, 17.583], [1.821, 9.458, 20.981], [3.96, 3.949, 16.668], [5.649, 1.687, 16.708], [9.035, 9.403, 17.971], [1.284, 6.137, 11.79], [9.737, 3.042, 17.069], [7.496, 8.521, 16.846], [3.162, 7.929, 18.891], [8.815, 4.192, 18.092], [10.105, 6.198, 18.423], [6.792, -0.153, 20.313], [4.581, 4.903, 18.099], [5.479, 7.6, 20.796], [3.624, 6.82, 22.214], [7.626, 10.099, 15.494], [7.645, 6.581, 16.82], [7.323, 7.804, 18.861], [2.378, 5.028, 18.329], [4.221, 10.084, 17.892], [1.488, 1.592, 13.722], [2.784, 1.463, 16.26], [0.228, 6.868, 22.494], [7.134, 5.41, 20.337], [0.094, 8.788, 16.97], [3.648, 3.076, 21.03], [8.311, 0.318, 19.168], [5.714, 8.458, 16.351], [7.336, 1.22, 16.345], [3.83, 2.615, 18.917], [6.415, 4.728, 18.046], [8.398, 2.707, 15.71], [0.783, 3.548, 16.183], [3.924, 8.476, 17.104], [3.789, 4.294, 22.612]]}, "run_times": ["melt and quench of 2 cells with the learned potential PET-MAD, 64 runs (186 atoms): 3,165 to 6,610 s each on 4 vCPUs (AMD EPYC, Intel Xeon).", "r²SCAN relaxation, 128 runs (186 atoms): 113 to 1,153 s each on 16 vCPUs (AMD EPYC, Intel Xeon).", "HSE06 single point, 4 runs (186 atoms): 591 to 1,228 s each on 16 vCPUs (AMD EPYC, Intel Xeon)."]}